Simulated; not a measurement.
{"formula": "Al5Se8", "space_group": "F-43m", "property": "optical response and colour of a metal", "method": {"name": "r²SCAN", "program": "dft", "known_error": "In our tests on 21 metals, its reflectance near 633 nm missed the measured one by 4 percentage points in the median, but by 19 to 28 in copper, TiN and AuAl₂, and in an earlier test by 38 in VN."}, "notes": ["The spectrum is that of independent particles, without local fields or spin–orbit coupling. The free electrons' damping isn't calculated, but taken as 0.1 eV. The transitions between bands are smeared by 0.1 eV, and their lifetimes, which would smooth peaks and dips, are left out.", "A reflectance is a flat surface's at normal incidence, and the colour is that of its mirror reflection in daylight. They and ε are means over polarisations. The film is free-standing and has that mean ε, and the sunlight is AM1.5G. The sphere is far smaller than the wavelength, and a value for a range is a mean over photon energy.", "The lowest plasmon is taken as the first energy at which ε₁ rises through zero with an ε₂ under 2, or under 5 if that zero is sharp. The strongest peak of energy loss can lie far higher. Over 8 eV ε₁ often grazes zero, so the plasmon can be many eV wide, and another zero could have counted. Its energy hasn't been tested against measurement."], "structure": {"cell": {"a": 10.444}, "sites": [["Al", "4a", 0, 0, 0], ["Al", "16e", 0.3847, 0.3847, 0.3847], ["Se", "16e", 0.1337, 0.1337, 0.1337], ["Se", "16e", 0.623, 0.623, 0.623]], "relaxed_in": "r²SCAN", "starting_structure": "a calculated one from the Materials Project"}, "values": {"unscreened_plasma_energy_of_free_electrons_eV": 2.0, "lowest_plasmon_eV": 18.73, "interband_onset_eV": null, "reflectance_percent": {"450 nm": 21, "550 nm": 17, "633 nm": 14, "650 nm": 14}, "permittivity_at_633_nm": {"ε1": 4.9, "ε2": 0.15}, "interband_ε2": {"0.5 eV": 14, "0.75 eV": 4.1, "1 eV": 3.6, "1.25 eV": 2.3, "1.5 eV": 0.68, "2 eV": 0.1, "3 eV": 0.6, "5 eV": 10}, "colour_CIELAB": {"L*": 48, "a*": -2, "b*": -7, "C*": 8}, "sunlight_absorbed_by_an_opaque_piece_percent": 78, "daylight_through_a_10_nm_film_percent": 91, "absorption_of_a_small_sphere_in_water_um2_per_um3": {"400 to 700 nm": 0.79, "700 to 1350 nm": 9.3}, "mean_interband_ε2_from_800_to_2500_nm": 3.9}, "ground_state": {"method": "r²SCAN", "program": "dft", "energy_above_hull_meV_per_atom": 84, "magnetic_order": "none"}, "notes_on_the_results": {"notes": ["The mean ε₁ first rises through zero at 1.01 eV, but with an ε₂ of 4.1 that is too damped to count as a plasmon. With such a loss a zero counts only if its width is under a fifth of its energy, and this one's width is more than that energy. The lowest zero that is sharp, or has little loss, is the plasmon at 18.73 eV.", "Up to 8 eV, the mean ε₂ of the transitions between bands has local peaks of 14 at 6.2 eV and 12 at 7.2 eV. It is already over 1 at 0.3 eV, the lowest energy that is looked at, so no onset is given. But it falls under 1 higher up. Counting only energies below 5 eV, it stays there longest from 1.44 eV, and that stretch ends at 3.51 eV. A clear window, in which it stays under 1 just above the plasmon, is looked for only where the plasmon lies under 5 eV.", "Between 0.5 and 5 eV, a small sphere of it in water absorbs with its most prominent peak at 0.84 eV, where its cross-section for each volume is 21 μm² per μm³ and ε is −2.8 + 4.1i. The sphere's plasmon needs ε₁ near −3.5 and a small ε₂."]}, "run_times": {"this_property": ["r²SCAN single point with independent-particle optics (13 atoms, 6×6×6 k-mesh, 153 bands, k·p interpolation between the k-points): 81 s on 4 vCPUs (Intel Xeon)."]}}